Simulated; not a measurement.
{"formula": "La6OsCl10", "space_group": "P-1", "property": "band gap", "method": {"name": "HSE06, without phonons or spin–orbit coupling, but for the values that name the coupling", "program": "dft", "known_error": "In our tests on 13 compounds of Ru, Rh or Os without moments, to which it gave under 2.3 eV, HSE06's gap was always wider than the measured one, by 0.35 eV on average."}, "notes": ["HSE06's band edges were sought on its k-mesh, at points where the ground state's bands lie at or near their edges, and where its own levels pointed to a narrower gap. So a place that symmetry doesn't fix is usually taken from those bands, and is only rough.", "The change that spin–orbit coupling makes to the gap is from HSE06 made self-consistent with it.", "Coordinates of k are in the reciprocal axes of the conventional cell."], "caution": "The crystal's structure or ground state is in some doubt; see the notes after the results.", "structure": {"cell": {"a": 7.439, "b": 9.485, "c": 9.232, "alpha": 120.12, "beta": 98.58, "gamma": 107.84}, "sites": [["La", "2i", -0.0162, 0.6257, 0.8198], ["La", "2i", 0.1602, 0.0661, 0.7625], ["La", "2i", 0.372, 0.1631, 0.2365], ["Os", "1a", 0, 0, 0], ["Cl", "2i", 0.1533, 0.4099, 0.9119], ["Cl", "2i", 0.1665, 0.7086, 0.5796], ["Cl", "2i", 0.2379, 0.0197, 0.4375], ["Cl", "2i", 0.4493, 0.5247, 0.3321], ["Cl", "2i", 0.4315, 0.8276, 0.0299]], "relaxed_in": "r²SCAN+rVV10", "starting_structure": "a guess, made by putting other elements into another crystal's structure, and relaxing or resizing it with learned potentials"}, "values": {"band_gap_eV": 0.63, "gap_type": "indirect", "valence_top_at": "zone-boundary point k = (0.5, −0.5, 0)", "conduction_bottom_at": "zone-boundary point k = (0.5, −0.5, 0.5)", "least_direct_gap_eV": 0.72, "least_direct_gap_at": "near k = (−0.02, 0.38, 0.15)", "band_gap_with_spin_orbit_eV": 0.65, "least_direct_gap_with_spin_orbit_eV": 0.74}, "ground_state": {"method": "r²SCAN+rVV10", "program": "dft", "energy_above_hull_meV_per_atom": 29, "band_gap_eV": 0.22, "band_gap_with_spin_orbit_eV": 0.23, "magnetic_order": "none"}, "notes_on_the_results": {"notes": ["The coupling changes the ground state's gap by at most a third, and on average narrows its direct gaps by under a third of the least one, so the bands are taken not to be inverted by it.", "The remaining notes are on the crystal's structure and ground state.", "The crystal's relaxation moved far from the starting structure.", "Started from a learned potential's guess instead, DFT relaxes the crystal into another form, with space group P-1 and 29.43 Å³ per atom, which is 14 meV per atom lower, and which the energy above the hull doesn't count."]}, "run_times": {"this_property": ["HSE06 single point with band energies, 4 runs (17 atoms): from 32 s (36 k-points, bands at 14 k-points) to 50 s (3×3×3 k-mesh, bands at 10 k-points) on 32 vCPUs (Intel Xeon), summing to 2.6 min.", "HSE06 single point with band energies, 2 runs (17 atoms, 8 k-points): 15 s (bands at 7 k-points) and 42 s (bands at 14 k-points) on 16 vCPUs.", "HSE06 single point, 2 runs (17 atoms): 26 s (3×3×3 k-mesh) and 44 s (36 k-points) on 32 vCPUs (Intel Xeon).", "HSE06 single point (17 atoms, 8 k-points): 19 s on 16 vCPUs (Intel Xeon).", "HSE06+SOC single point with band energies, 2 runs (17 atoms, 3×3×3 k-mesh): 5.5 min (bands at 5 k-points) and 6.8 min (bands at 14 k-points) on 32 vCPUs (Intel Xeon).", "Together these used 8.9 vCPU-hours."]}}